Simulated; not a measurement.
{"formula": "Y2AgAu4Al3", "space_group": "P-4m2", "property": "optical response and colour of a metal", "method": {"name": "r²SCAN", "program": "dft", "known_error": "In our tests on 21 metals, its reflectance near 633 nm missed the measured one by 4 percentage points in the median, but by 19 to 28 in copper, TiN and AuAl₂, and in an earlier test by 38 in VN."}, "notes": ["The spectrum is that of independent particles, without local fields or spin–orbit coupling. The free electrons' damping isn't calculated, but taken as 0.1 eV. The transitions between bands are smeared by 0.1 eV, and their lifetimes, which would smooth peaks and dips, are left out.", "A reflectance is a flat surface's at normal incidence, and the colour is that of its mirror reflection in daylight. They and ε are means over polarisations. The film is free-standing and has that mean ε, and the sunlight is AM1.5G. The sphere is far smaller than the wavelength, and a value for a range is a mean over photon energy. The dip is the lowest clear local minimum from 390 to 750 nm, and its place is only rough.", "r²SCAN puts the filled d bands of Au too high, so any transitions from them begin too low, in a true metal by some tenths of an eV.", "The lowest plasmon is taken as the first energy at which ε₁ rises through zero with an ε₂ under 2, or under 5 if that zero is sharp. The strongest peak of energy loss can lie far higher. Over 8 eV ε₁ often grazes zero, so the plasmon can be many eV wide, and another zero could have counted. Its energy hasn't been tested against measurement."], "values": {"unscreened_plasma_energy_of_free_electrons_eV": 5.22, "least_unscreened_plasma_energy_over_polarisations_eV": 3.7, "polarisation_of_plasmon_and_onset": "across c", "lowest_plasmon_eV": 10.99, "interband_onset_eV": null, "reflectance_percent": {"450 nm": 36, "550 nm": 61, "633 nm": 74, "650 nm": 74}, "permittivity_at_633_nm": {"ε1": -12, "ε2": 8.8}, "dip_in_reflectance": {"wavelength_nm": 430, "reflectance_percent": 35}, "interband_ε2": {"0.5 eV": 81, "0.75 eV": 51, "1 eV": 31, "1.25 eV": 22, "1.5 eV": 19, "2 eV": 7.8, "3 eV": 7.7, "5 eV": 7.2}, "plasmonic_quality_−ε1/ε2_at_633_nm": 1.4, "colour_CIELAB": {"L*": 82, "a*": 4, "b*": 25, "C*": 25}, "sunlight_absorbed_by_an_opaque_piece_percent": 32, "daylight_through_a_10_nm_film_percent": 48, "width_of_hyperbolic_range_eV": 0.0, "absorption_of_a_small_sphere_in_water_um2_per_um3": {"400 to 700 nm": 30, "700 to 1350 nm": 3.9}, "mean_interband_ε2_from_800_to_2500_nm": 37}, "structure": {"cell": {"a": 4.278, "c": 10.9}, "sites": [["Y", "2g", 0, 0.5, 0.2524], ["Ag", "1a", 0, 0, 0], ["Au", "1c", 0.5, 0.5, 0.5], ["Au", "1d", 0, 0, 0.5], ["Au", "2g", 0, 0.5, 0.8501], ["Al", "1b", 0.5, 0.5, 0], ["Al", "2g", 0, 0.5, 0.6269]], "relaxed_in": "r²SCAN", "starting_structure": "a calculated one from the Alexandria database"}, "ground_state": {"method": "r²SCAN", "program": "dft", "energy_above_hull_meV_per_atom": 87, "magnetic_order": "none"}, "notes_on_the_results": {"notes": ["The free electrons' plasma energy is 5.22 eV (5.8 across c and 3.7 along c). The plasmon is given for light polarised across c, where the crystal conducts best. That polarisation's ε₁ first rises through zero at 2.83 eV, but with an ε₂ of 6.8 that is too damped to count as a plasmon. The lowest zero that is sharp, or has little loss, is the plasmon at 10.99 eV.", "Up to 8 eV, the mean ε₂ of the transitions between bands has a local peak of 9.9 at 3.8 eV. For light polarised across c, the ε₂ of the transitions between bands is already over 1 at 0.3 eV, the lowest energy that is looked at, so no onset is given. A clear window, in which it stays under 1 just above the plasmon, is looked for only where the plasmon lies under 5 eV.", "Between 0.5 and 5 eV, a small sphere of it in water absorbs with its most prominent peak at 2.37 eV, where its cross-section for each volume is 43 μm² per μm³ and ε is −3.5 + 4.5i for the polarisation that absorbs most. By 5 eV that cross-section has risen further, to 69. The sphere's plasmon needs ε₁ near −3.5 and a small ε₂.", "From 3.78 eV to 4.15 eV, ε₁ is negative for one polarisation and positive for another, and that is the widest of several such stretches. But to count as hyperbolic it has to be larger in size than ε₂ in both, and no such range is 0.05 eV wide. Within that stretch it comes nearest at 4.01 eV, where ε is −1.1 + 9.5i across c and 1.2 + 11i along c."]}, "run_times": {"this_property": ["r²SCAN single point with independent-particle optics (10 atoms, 294 k-points, 147-point k-mesh for the optics, 135 bands, k·p interpolation between the k-points): 82 s on 4 vCPUs (AMD EPYC)."]}}